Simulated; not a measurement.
{"formula": "NdRhSn", "space_group": "P-62m", "property": "electric field gradients and quadrupole couplings", "method": {"name": "r²SCAN", "program": "our DFT code", "known_error": "In our tests on 74 crystals, 83 quadrupole couplings of various elements lay typically 10% from the measured ones, and within 25% four times in five, though small ones can be far off."}, "notes": ["The gradients are for atoms at rest. Vzz is the tensor's principal value of largest size. A site's number counts its element's sites in the structure's order.", "Spin–orbit coupling is left out, which can move the gradients at and beside Sn. In our tests it moved some heavy elements' by next to nothing, and Bi's in Bi₂Se₃ by over half.", "In our tests on five metals of lanthanides with 4f in the core, each relaxed in both codes, our DFT code's and VASP's gradients at atoms other than the lanthanide and Pt differed by up to a quarter, and small ones and their asymmetries by more.", "The remaining notes are on the crystal's structure and ground state.", "Nd is calculated as trivalent, with its 4f electrons held in the core, so their moment and levels are left out. Its PAW file is pslibrary's, regenerated with an added f projector that was set by agreement with VASP.", "The ground state's values with spin–orbit coupling are our DFT code's without it, plus the changes that VASP finds in r²SCAN, since our DFT code can't add it with our PAW files that hold 4f electrons in the core."], "caution": "Some of these results are doubtful; see the notes after them.", "structure": {"cell": {"a": 7.447, "c": 4.165}, "sites": [["Nd", "3f", 0.4136, 0, 0], ["Rh", "1a", 0, 0, 0], ["Rh", "2d", "1/3", "2/3", 0.5], ["Sn", "3g", 0.7513, 0, 0.5]], "relaxed_in": "r²SCAN", "starting_structure": "a calculated one from the Materials Project"}, "values": {"sites": {"Nd": {"Vzz_1e21_V_per_m2": null}, "Rh1": {"Vzz_1e21_V_per_m2": 0.3, "asymmetry": 0.0, "Vzz_axis": "along c"}, "Rh2": {"Vzz_1e21_V_per_m2": 14.2, "asymmetry": 0.0, "Vzz_axis": "along c"}, "Sn": {"Vzz_1e21_V_per_m2": -8.16, "asymmetry": 0.84}}}, "ground_state": {"method": "r²SCAN", "program": "our DFT code", "energy_above_hull_meV_per_atom": 0, "magnetic_order_without_4f_moments": "none"}, "notes_on_the_results": {"notes": ["In 10²¹ V/m², Vzz comes out as −6.91 (asymmetry 0.83) at Nd. That isn't given as a value, since the 4f electrons are frozen as a round shell, which leaves out their own gradient.", "By Löwdin's projections, Rh1's d orbitals hold 8.43 electrons, and dxy + dx²−y² − (dxz + dyz)/2 − dz² is +0.12, with z along the axis of Vzz; Rh2's d orbitals hold 8.50 electrons, and dxy + dx²−y² − (dxz + dyz)/2 − dz² is −0.03, with z along the axis of Vzz. These counts move charge from anions to cations, so they compare only between sites with like neighbours, and to about 0.03 electron. A positive imbalance makes Vzz more positive, but uneven p orbitals, which aren't counted, often outweigh it.", "At Sn, a coarser mesh of k-points may change the gradient by up to a quarter, or by 0.04 × 10²¹ V/m² where it is small.", "Where the asymmetry is near 1, Vzz's sign and axis say little.", "The remaining notes are on the crystal's structure and ground state.", "Learned potentials relaxed some other structures of this formula and put them higher, and DFT didn't calculate them, so one may still be lower."]}, "run_times": {"this_property": ["Our DFT code, r²SCAN single point with electric field gradients (9 atoms, 2,420 k-points): 19 s on 16 vCPUs (AMD EPYC).", "Our DFT code, r²SCAN single point with electric field gradients (9 atoms, 1,215 k-points): 37 s on 4 vCPUs (AMD EPYC).", "Our DFT code, r²SCAN single point (9 atoms, 588 k-points): 37 s on 4 vCPUs (AMD EPYC).", "Together these used 10 vCPU-minutes."]}}